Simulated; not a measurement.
{"formula": "GdAg2", "space_group": "I4/mmm", "property": "relaxed structure and ground state", "method": {"name": "vdW-DF3-opt2", "program": "VASP 6.6.1", "in_general": "The crystal is relaxed with density functional theory in VASP, a plane-wave PAW code, using vdW-DF3-opt2, a nonlocal van der Waals functional, with spin. DFT starts from a learned potential's guess (PET-MAD or PET-OMat) where that lies near the starting structure, and from the starting structure too where the guess goes far. A few collinear magnetic orders are tried wherever a moment survives, and the relaxation keeps the starting symmetry unless such an order lowers it. All this is at 0 K, for perfectly ordered crystals, without zero-point energy, spin–orbit coupling or a Hubbard U. VASP gives the energies, forces and stresses, and our own optimiser moves the atoms and the cell, with the stress corrected for the finite cutoff."}, "structure": {"cell": {"a": 3.734, "c": 9.279}, "sites": [["Gd", "2a", 0, 0, 0], ["Ag", "4e", 0, 0, 0.3282]], "relaxed_in": "vdW-DF3-opt2", "starting_structure": "a measured one from the Crystallography Open Database", "before_relaxation": {"space_group": "I4/mmm", "cell": {"a": 3.743, "c": 9.352}, "sites": [["Gd", "2a", 0, 0, 0], ["Ag", "4e", 0, 0, 0.327]]}}, "values": {"volume_Å3_per_atom": 21.57, "density_g_per_cm3": 9.57, "formation_energy_eV_per_atom": -0.312, "band_gap_eV": 0.0, "magnetic_order": "antiferromagnetic", "net_spin_moment_μB_per_formula_unit": 0.0, "largest_atomic_spin_moment_μB": 6.98}, "measured": ["Measured at an unlisted temperature: a = 3.743 Å and c = 9.352 Å (Gignoux et al., Journal of Magnetism and Magnetic Materials, 1991; COD 1509804). The relaxed volume is 1.3% smaller. In the measured cell, the relaxed fractional coordinates put every atom within 0.02 Å of its measured place."], "notes_on_the_results": {"notes": ["Relaxed GdAg₂: space group I4/mmm, 3 atoms in the primitive cell, 21.57 Å³ per atom, 9.57 g/cm³", "Neighbours: Gd has 10 Ag (2 at 3.05 and 8 at 3.08 Å) and 4 Gd at 3.73 Å. Ag has 5 Ag (4 at 3.01 and 1 at 3.19 Å) and 5 Gd (1 at 3.05 and 4 at 3.08 Å).", "Formation energy: −0.312 eV per atom, from hcp Gd (space group P6_3/mmc, antiferromagnetic in vdW-DF3-opt2, unlike the real metal) and fcc Ag (space group Fm-3m).", "Magnetism: antiferromagnetic, with no net moment. Spins are opposed in all of the Gd–Gd pairs at 3.73 Å and in none at 5.28 Å. The spins form alternating (110) layers, 2.6 Å apart. The moments within atomic spheres, whose radii are about 0.4 of each atom's shortest bond and so grow with it, are Gd ±6.98 μB.", "This is the lowest state found from four collinear starts. On the structure relaxed from parallel spins, rougher runs with fewer k-points give the states these energies in meV per Gd, by the share of Gd–Gd pairs that are opposed: this order (all at 3.73 Å and half at 5.34 Å), −6.7; half at 3.73 Å and half at 5.34 Å, −5.4; none at 3.73 Å and all at 5.34 Å, −0.2; parallel, 0. With the full k-points, and relaxed only where that promised a gain, this state lies 7.7 meV per Gd below parallel spins. This order promised next to none, so its structure is the one to which the parallel start relaxed.", "Band gap (vdW-DF3-opt2): none, so it is a metal. The density of states at the Fermi level, averaged over about 0.1 eV, is 0.54 per eV per atom."]}, "run_times": {"this_calculation": ["VASP, vdW-DF3-opt2 single point, 8 runs (spin-polarised): from 38 s (3 atoms, 75 k-points, light settings) to 11 min (6 atoms, 800 k-points) on 16 vCPUs, summing to 19 min.", "The learned potential PET-OMat, finite-difference Hessian to precondition DFT's relaxation, 2 runs (3 atoms): 7 s each on 4 vCPUs (Intel Xeon).", "VASP, vdW-DF3-opt2 relaxation, 2 runs (3 atoms, spin-polarised): 3.2 min (1,600 k-points, 3 steps) and 3.5 min (288 k-points, 4 steps) on 16 vCPUs (AMD EPYC).", "VASP, vdW-DF3-opt2 single point with band energies (6 atoms, 800 k-points, bands at 166 k-points, spin-polarised): 14 min on 16 vCPUs (Intel Xeon).", "Together these used 11 vCPU-hours."]}}